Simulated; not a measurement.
{"formula": "Sr8CaP6", "space_group": "R-3", "property": "Seebeck coefficient against doping and temperature", "of": {"carriers": "electrons"}, "method": {"name": "Boltzmann equation at a constant relaxation time, on HSE06's bands with spin–orbit coupling, as our own script fitted them to its levels and r²SCAN's", "program": "The DFT code and BoltzTraP2 26.3.1", "known_error": "In our tests on 16 doped crystals with gaps under 1 eV in r²SCAN, it missed 66 measured coefficients by 20 μV/K in the median, and nine in ten by under 70."}, "notes": ["BoltzTraP2 interpolated the bands from 236 k-points that symmetry leaves distinct, and misses further points near the edges by about 2 meV.", "Each mass is that of one parabolic band with as many electrons and the same conductivity or Seebeck coefficient.", "The values without an axis are for grains of all orientations side by side.", "While one sign of carrier conducts, the coefficient depends on how the relaxation time changes with energy, and not on its length. The second set of values has scattering in proportion to the density of states, which in doped crystals missed measurements by more, nearly always falling short, and sometimes had the wrong sign.", "The highest power factor is sought among the dopings of 10¹⁷ to 10²¹ per cm³ that give the coefficient the carriers' own sign, and leave the Fermi level within 0.5 eV of the gap.", "Doping only moves the Fermi level in the static crystal's bands, which is crude at 10²¹ per cm³. Phonon drag and polarons are left out, and whether the crystal can be so doped or so heated isn't calculated."], "caution": "Some of these results are doubtful; see the notes after them.", "structure": {"cell": {"a": 8.812, "c": 19.887}, "sites": [["Sr", "6c", 0, 0, 0.3335], ["Sr", "18f", 0.0004, 0.3334, 0.8959], ["Ca", "3a", 0, 0, 0], ["P", "18f", 0.0004, 0.3302, 0.0717]], "relaxed_in": "r²SCAN+rVV10", "starting_structure": "a calculated one from the Alexandria database"}, "values": {"net_doping_per_cm3": [1e+18, 1e+19, 1e+20, 1e+21], "seebeck_coefficient_microvolt_per_K": {"300 K": [-448, -254, -95, -22], "600 K": [-540, -343, -160, -45], "900 K": [-592, -396, -207, -67]}, "seebeck_coefficient_with_scattering_by_density_of_states_microvolt_per_K": {"300 K": [-397, -206, -62, -1], "600 K": [-487, -292, -116, -6], "900 K": [-538, -342, -155, -15]}, "seebeck_coefficient_by_axis_microvolt_per_K": {"a": {"300 K": [-449, -255, -95, -21], "600 K": [-542, -345, -163, -43], "900 K": [-595, -398, -208, -63]}, "c": {"300 K": [-447, -253, -94, -23], "600 K": [-536, -340, -156, -49], "900 K": [-586, -392, -203, -73]}}, "conductivity_over_relaxation_time_1e18_per_ohm_m_s": {"300 K": [0.061, 0.61, 5.7, 42], "600 K": [0.057, 0.57, 5.5, 41], "900 K": [0.054, 0.54, 5.2, 40]}, "conductivity_over_relaxation_time_by_axis_1e18_per_ohm_m_s": {"a": {"300 K": [0.059, 0.58, 5.5, 42], "600 K": [0.056, 0.55, 5.3, 41], "900 K": [0.053, 0.52, 5.1, 39]}, "c": {"300 K": [0.066, 0.66, 6.2, 43], "600 K": [0.061, 0.61, 5.8, 42], "900 K": [0.057, 0.56, 5.4, 41]}}, "undoped_seebeck_coefficient_microvolt_per_K": {"600 K": -64, "900 K": -85}, "undoped_seebeck_coefficient_with_scattering_by_density_of_states_microvolt_per_K": {"600 K": -112, "900 K": -131}, "undoped_seebeck_coefficient_by_axis_microvolt_per_K": {"a": {"600 K": -640, "900 K": -461}, "c": {"600 K": 398, "900 K": 247}}, "undoped_conductivity_over_relaxation_time_1e18_per_ohm_m_s": {"600 K": 3.5e-05, "900 K": 0.0033}, "undoped_conductivity_over_relaxation_time_by_axis_1e18_per_ohm_m_s": {"a": {"600 K": 2.3e-05, "900 K": 0.0023}, "c": {"600 K": 5.8e-05, "900 K": 0.0052}}, "undoped_carriers_of_each_sign_per_cm3": {"600 K": 320000000000000.0, "900 K": 3.4e+16}, "fermi_level_above_the_conduction_band_bottom_eV": {"300 K": [-0.07, -0.01, 0.1, 0.43], "600 K": [-0.2, -0.07, 0.08, 0.42], "900 K": [-0.35, -0.16, 0.04, 0.41]}, "conductivity_mass_in_electron_masses": {"300 K": [0.46, 0.46, 0.49, 0.66], "600 K": [0.49, 0.49, 0.51, 0.68], "900 K": [0.52, 0.52, 0.54, 0.71]}, "seebeck_mass_in_electron_masses": {"300 K": [0.7, 0.7, 0.73, 0.73], "600 K": [0.72, 0.72, 0.73, 0.75], "900 K": [0.72, 0.73, 0.73, 0.76]}, "highest_power_factor_over_relaxation_time_1e10_W_per_m_K2_s": {"300 K": 5.4, "600 K": 14, "900 K": 24}, "doping_at_that_power_factor_per_cm3": {"300 K": 6e+19, "600 K": 1e+20, "900 K": 2e+20}, "seebeck_coefficient_at_that_power_factor_microvolt_per_K": {"300 K": -127, "600 K": -139, "900 K": -145}, "gap_of_these_bands_eV": 1.23}, "ground_state": {"method": "r²SCAN+rVV10", "program": "dft", "energy_above_hull_meV_per_atom": 37, "magnetic_order": "none"}, "notes_on_the_results": {"notes": ["The bands are r²SCAN's, corrected by a fit to HSE06's own levels at 48 k-points. Near the edges the fit misses a point that is left out of it by about 8 meV, on average.", "The bands have a gap of 1.23 eV, against a gap of 0.92 eV in r²SCAN with spin–orbit coupling.", "Within 0.3 eV of their bottom, the conduction bands have minima at a point near k = (0, 0, 1) (2 valleys) and at the zone-boundary point k = (0, 0, 1.5) (one valley, 0.25 eV higher). Here k is in the reciprocal axes of the conventional cell. Valleys with a barrier of under 15 meV between them count as one.", "The undoped values hang on the gap, and the coefficient above all on the assumption that electrons and holes have the same relaxation time. At 600 and 900 K they hold only for a perfect crystal, since a real one's defects can outnumber so few carriers. At 600 K the coefficient can be tens of μV/K off, since the sums count no state over 18 kT from the Fermi level. At 300 K the gap is too wide for the sums to give them.", "The remaining notes are on the crystal's structure and ground state.", "At its size, the gap in r²SCAN+rVV10 is typically 20 to 40% too narrow, by our tests, and can be under half the real one."]}, "run_times": {"this_property": ["r²SCAN single point, 2 runs (15 atoms): 8 s (3×3×3 k-mesh) and 21 s (98 k-points) on 4 vCPUs (AMD EPYC).", "r²SCAN single point with band energies (15 atoms, 3×3×3 k-mesh, bands at 44 k-points): 10 s on 16 vCPUs (AMD EPYC).", "r²SCAN single point with band energies, 3 runs (15 atoms, 3×3×3 k-mesh): from 12 s to 16 s (both of those: bands at 15 k-points) on 4 vCPUs (AMD EPYC), summing to 41 s.", "r²SCAN+SOC single point with band energies, 6 runs (15 atoms, 3×3×3 k-mesh): from 12 s (bands at 4 k-points) to 1.7 min (bands at 74 k-points) on 16 vCPUs (Intel Xeon), summing to 5.2 min.", "Gaussian-process model of a hybrid's correction to the bands, 4 runs: 1 to 2 s each on 4 vCPUs (AMD EPYC), summing to 7 s.", "HSE06+SOC single point with band energies, 3 runs (15 atoms, 2×2×2 k-mesh, light settings): from 4.4 min to 5.1 min (both of those: bands at 13 k-points) on 16 vCPUs (Intel Xeon), summing to 14 min.", "BoltzTraP2, band interpolation and Boltzmann transport (15 atoms, 14 bands, 236 irreducible k-points): 5 s on 4 vCPUs (AMD EPYC).", "BoltzTraP2, band interpolation and search for valleys (15 atoms, 14 bands, 236 irreducible k-points): 3 s on 4 vCPUs (AMD EPYC).", "Together these used 5.2 vCPU-hours."]}}